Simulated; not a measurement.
{"formula": "Na2In2GeS6", "space_group": "Cc", "property": "the gap and the moments in HISS, a hybrid with two range separations", "method": {"name": "a middle-range hybrid, starting from the crystal as relaxed in r²SCAN+rVV10", "program": "dft", "run_in": "HISS", "in_general": "HISS has exact exchange only at middle range (Lucero et al., 2012). Spin–orbit coupling and zero-point motion are left out. Allowing for those, in our tests it usually beat HSE06 in main-group semiconductors above 1.5 eV (tetrahedral ones mostly within 0.3), copper and silver halides, and wide-gap ionic crystals, though there it stays too narrow. Narrower gaps were too wide, and transition-metal oxides' by up to 3 eV. The DFT code gives the levels and the moments, and our own scripts find the band edges among them.", "caveats": ["The authors of HISS fitted its three parameters partly to the band gaps of a small set of solids, and this crystal may have been among them."]}, "notes": ["The DFT code calculated the crystal as relaxed in r²SCAN+rVV10, with no atom moved, in HISS, which has exact exchange only at middle range, on PBE: at most 36%, where two electrons are 0.8 Å apart, and none where they meet or are far apart."], "structure": {"cell": {"a": 12.164, "b": 7.771, "c": 12.294, "beta": 109.05}, "sites": [["Na", "4a", 0, 0.0754, 0], ["Na", "4a", 0.2203, 0.3023, 0.6684], ["In", "4a", 0.0396, 0.4184, 0.3131], ["In", "4a", 0.3543, 0.0649, 0.0073], ["Ge", "4a", 0.2927, 0.2241, 0.2538], ["S", "4a", 0.02, 0.2758, 0.4832], ["S", "4a", 0.2156, 0.0022, 0.8099], ["S", "4a", 0.2173, 0.2526, 0.0655], ["S", "4a", 0.251, 0.4558, 0.3399], ["S", "4a", 0.4169, 0.1965, 0.626], ["S", "4a", 0.4843, 0.2294, 0.3021]], "relaxed_in": "r²SCAN+rVV10", "starting_structure": "a measured one from the Crystallography Open Database"}, "values": {"band_gap_by_HISS_in_eV": 3.87, "excess_of_the_least_direct_gap_over_the_band_gap_by_HISS_in_eV": 0}, "notes_on_the_results": {"notes": ["Band gap (HISS): 3.87 eV, direct, at Γ. r²SCAN+rVV10's own gap is 2.71 eV, and direct."]}, "run_times": {"this_calculation": ["HISS single point with band energies (22 atoms, 24 k-points, bands at 2 k-points): 2.8 min on 32 vCPUs (AMD EPYC)."]}}